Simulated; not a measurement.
{"formula": "YbS", "space_group": "Fm-3m", "property": "the band gap in LAK, TASK, mTASK or HLE17, semilocal stand-ins for a hybrid", "method": {"name": "a meta-GGA made for gaps, starting from the crystal as relaxed in r²SCAN", "program": "VASP 6.6.1", "settings": {"functional": "TASK"}, "run_in": "TASK", "in_general": "Each meta-GGA is self-consistent on the ground state's structure and magnetic order, without spin–orbit coupling. In our tests against measured gaps, mean errors for s–p semiconductors and wide-gap insulators were: TASK +0.1 and −0.5 eV, mTASK +0.4 and +0.5, LAK −0.2 and −2.4, HLE17 −0.3 and −1.7, and r²SCAN −0.6 and −2.5. All were low for oxides with empty d shells, and TASK averaged −0.7 in oxides and fluorides. VASP gives the levels, and our own scripts find the band edges. Any check in GPAW calls Libxc through a wrapper of our own for LAK and HLE17, and makes some of its PAW files afresh.", "caveats": ["In an insulator, potentials of this kind put the f levels of Yb too near the Fermi level. So a real gap that involves them usually comes out too small, and is often missing where the shell holds electrons."]}, "notes": ["In an insulator, potentials of this kind put the f levels of Yb too near the Fermi level. So a real gap that involves them usually comes out too small, and is often missing where the shell holds electrons."], "structure": {"cell": {"a": 5.558}, "sites": [["Yb", "4a", 0, 0, 0], ["S", "4b", 0.5, 0.5, 0.5]], "relaxed_in": "r²SCAN", "starting_structure": "a measured one from the Crystallography Open Database"}, "values": {"band_gap_in_TASK_in_eV": 0, "excess_of_the_least_direct_gap_over_the_band_gap_in_TASK_in_eV": null}, "notes_on_the_results": {"notes": ["Band gap in TASK, by VASP, on the structure that r²SCAN gave: none, as the valence and conduction bands overlap, by at least 0.11 eV.", "Band gap in r²SCAN itself, by our DFT code in the ground state: none, as the valence and conduction bands overlap, by at least 0.14 eV."]}, "run_times": {"this_calculation": ["VASP, TASK ground state and band-edge search (2 atoms, 8×8×8 k-mesh): 46 s on 16 vCPUs (AMD EPYC)."]}}